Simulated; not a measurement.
{"formula": "PbPmInBr6", "space_group": "P-31c", "property": "electric field gradients and quadrupole couplings", "method": {"name": "r²SCAN+rVV10", "program": "our DFT code", "known_error": "In our tests on 74 crystals, 83 quadrupole couplings of various elements lay typically 10% from the measured ones, and within 25% four times in five, though small ones can be far off."}, "notes": ["The gradients are for atoms at rest. Vzz is the tensor's principal value of largest size. A coupling is the size of eQVzz/h, for the isotope's tabulated quadrupole moment Q (Stone, IAEA, INDC(NDS)-0833, 2021).", "Spin–orbit coupling is left out, which can move the gradients at and beside Pb and In. In our tests it moved some heavy elements' by next to nothing, and Bi's in Bi₂Se₃ by over half.", "We haven't compared a gradient at Pb with measurement, so the known error doesn't cover it.", "Any hyperfine field from the 4f moments of Pm is left out.", "The remaining notes are on the crystal's structure and ground state.", "Pm is calculated as trivalent, with its 4f electrons held in the core, so their moment and levels are left out. Its PAW file is pslibrary's, regenerated with an added f projector that was set by agreement with VASP.", "The gap in r²SCAN+rVV10 is usually too narrow, but the 4f levels that are left out, above all Pr's and Tb's, can really lie inside a wide gap, and make the real one narrower still.", "With spin–orbit coupling a gap in r²SCAN+rVV10 is usually too narrow, so it needn't be nearer the real one than the gap without.", "The ground state's values with spin–orbit coupling are our DFT code's without it, plus the changes that VASP finds in r²SCAN, since our DFT code can't add it with our PAW files that hold 4f electrons in the core."], "caution": "The crystal's structure or ground state is in some doubt; see the notes after the results.", "values": {"sites": {"Pb": {"Vzz_1e21_V_per_m2": 2.57, "asymmetry": 0.0}, "Pm": {"Vzz_1e21_V_per_m2": null}, "In": {"Vzz_1e21_V_per_m2": 0.94, "asymmetry": 0.0, "isotope": "115In", "quadrupole_coupling_size_MHz": 17.5, "highest_NQR_line_MHz": 2.92}, "Br": {"Vzz_1e21_V_per_m2": -11.3, "asymmetry": 0.49, "Vzz_axis": "at 80° to its shortest bond (to Pm)", "isotope": "79Br", "quadrupole_coupling_size_MHz": 84.5, "highest_NQR_line_MHz": 43.9}}}, "structure": {"cell": {"a": 7.615, "c": 13.401}, "sites": [["Pb", "2c", "1/3", "2/3", 0.25], ["Pm", "2d", "2/3", "1/3", 0.25], ["In", "2b", 0, 0, 0], ["Br", "12i", 0.0143, 0.3704, 0.626]], "relaxed_in": "r²SCAN+rVV10", "starting_structure": "a calculated one from the Alexandria database"}, "ground_state": {"method": "r²SCAN+rVV10", "program": "our DFT code", "energy_above_hull_meV_per_atom": 59, "magnetic_order_without_4f_moments": "none"}, "notes_on_the_results": {"notes": ["In 10²¹ V/m², Vzz comes out as +0.35 (asymmetry 0.00) at Pm. That isn't given as a value, since the 4f electrons are frozen as a round shell, which leaves out their own gradient.", "By Löwdin's projections, Br's p orbital along the axis of Vzz holds 1.89 electrons, and the two across it 1.75 each on average. These counts move charge from anions to cations, so they compare only between sites with like neighbours, and to about 0.03 electron. In our tests an imbalance of under 0.2 electron followed the gradient poorly.", "The remaining notes are on the crystal's structure and ground state.", "The ground state's band edges weren't searched for again with spin–orbit coupling, so its gap with that may be too wide."]}, "run_times": {"this_property": ["Our DFT code, r²SCAN+rVV10 single point with electric field gradients (18 atoms, 75 k-points): 16 s on 16 vCPUs (Intel Xeon).", "Our DFT code, r²SCAN+rVV10 single point (18 atoms, 75 k-points): 19 s on 16 vCPUs (Intel Xeon).", "Together these used 9.3 vCPU-minutes."]}}